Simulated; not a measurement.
{"material": "Fm-3m DyH₂(111) on Pmmn Cu₃Sn(100)", "family": "joints between two conductors", "design": {"substrate": "Cu3Sn", "film": "DyH2", "fit": 1}, "method": "One abrupt interface between two stoichiometric slabs in vacuum, at 0 K, with the film strained to the substrate. Indices are on the axes of each space group's standard setting. Each crystal was relaxed beforehand in r²SCAN+rVV10 in VASP. The learned potential PET-MAD ranked its faces and endings, and with D3 chose the arrangement, and but for magnetic metals and some other magnets set the film's thinning and inner displacements and each slab's far face, which DFT holds as they are. r²SCAN+rVV10 in our DFT code (PAW, 480 eV, dipole correction) relaxed up to 6 Å on each side of the interface, and the same atoms of each slab alone, for up to three pairs of endings. The values are those of the pair with the highest work of separation less the cost of its two cuts, which is the potential's less what the bare slabs gain in DFT.", "check_against_measurements": {"summary": "The works were compared with published values for 30 pairs. The 6 pairs of solid elements, whose values rest on estimated surface energies, were 0.27 J/m² off (root mean square), but the 24 of a metal on a carbide, nitride or boride, mostly measured as liquid drops and then raised by 28% (the median by which the solid metals' calculated surface energies exceed their liquids' measured surface tensions), were 1.3 J/m² too high on average, and their differences hardly beat predicting none (1.15 against 1.26 J/m²). The work functions of 41 faces, nearly all of elements, were 0.31 eV off, and 0.11 eV too low on average. Works between other compounds, and the distance, are unchecked. About a fifth of the library was added after this comparison: most of its magnets, ordered alloys and semimetals, every crystal of over 24 atoms, and those with Pr, Nd or a noble gas.", "properties": {"work of separation": {"bar": "missed, with an error in a change of 1.18 J/m², against a bar of 0.45 and 1.44 for predicting no change", "least_change_taken_as_resolved": "1.45 J/m²"}, "contact potential": {"bar": "missed, with an error in a change of 0.41 eV, against a bar of 0.30 and 0.82 for predicting no change", "least_change_taken_as_resolved": "0.45 eV"}}}, "known_limit": "Where our DFT code holds a lanthanide's 4f shell in the core, it uses pslibrary's PAW files with an added f projector. That projector was set by agreement with VASP, so a repeat in VASP isn't wholly independent.", "warnings": ["The 4f electrons of Dy are held in the core, as for a trivalent atom, by pslibrary's PAW files with an added f projector that was set by agreement with VASP.", "Nothing tests how far the two crystals would react in time, or whether this interface could be grown. Other faces, endings or oxygen contents can give very different values."], "substrate": {"formula": "Cu3Sn", "space_group": "Pmmn", "lattice_lengths_A": [4.282, 5.459, 4.757], "face": "(100)", "cells_in_the_ending": 1, "outer_planes_before_relaxing": "Cu₃Sn, Cu₃Sn at 2.1 Å", "on_the_relaxed_bare_face": "each element's outermost atom lies at a depth of 0.0 Å for Sn and 0.3 Å for Cu", "bare_work_function_eV": 4.76}, "film": {"formula": "DyH2", "space_group": "Fm-3m", "lattice_lengths_A": [5.168, 5.168, 5.168], "face": "(111)", "cells_in_the_ending": 1, "outer_planes_before_relaxing": "H, Dy at 0.7 Å, H at 1.5 Å, H at 3.0 Å", "on_the_relaxed_bare_face": "each element's outermost atom lies at a depth of 0.0 Å for H and 0.9 Å for Dy", "note": "The lattice lengths are the unstrained crystal's, and the bare levels the strained film's.", "bare_work_function_eV": 2.97}, "fit": "9 cells of DyH₂(111) on 4 of Cu₃Sn(100), with [1-10] along [010], in 103.9 Å² and 204 atoms; the film is strained by +0.2% and −0.4% in the plane and +0.2% along its normal", "values": {"work_of_separation_J_per_m2": 1.75, "shortest_distance_across_A": 1.78, "contact_potential_eV": -1.79}, "standard_errors": {}, "definitions": {"work_of_separation_J_per_m2": "The energy to part the interface into two relaxed slabs, with the film still strained.", "shortest_distance_across_A": "The shortest distance between an atom of the substrate and one of the film.", "contact_potential_eV": "The film's work function less the substrate's, on the bare faces that join."}, "search": ["the learned potential PET-MAD, with D3's dispersion, relaxed 32 placings, and has a work of separation of 1.93 J/m² for this one", "Cu₃Sn ends, before relaxing and in one cell of its face, in Cu₃Sn, Cu₃Sn at 2.1 Å", "DyH₂ ends, before relaxing and in one cell of its face, in H, Dy at 0.7 Å, H at 1.5 Å, H at 3.0 Å", "the potential has no spin, and was given Y in place of Dy"], "other_endings": [], "bonding": "shortest distance across 1.78 Å (H–Cu, the film's atom first); contacts within 1.17 times their covalent radii and 0.7 Å of both atoms' shortest: H–Cu 3.9 per nm² at 1.78–1.84 Å, Dy–Cu 13.5 per nm² at 2.82–3.50 Å, Dy–Sn 5.8 per nm² at 3.01–3.21 Å", "structure": {"cell_A": [[0.0, 10.919, 0.0], [-9.513, -5.459, 0.0], [0.0, 0.0, 38.4]], "symbols": "Cu Cu Cu Sn Cu Cu Cu Sn Cu Cu Cu Sn Cu Cu Cu Sn Cu Cu Cu Sn Cu Cu Cu Sn Cu Cu Cu Sn Cu Cu Cu Sn Cu Cu Cu Sn Cu Cu Cu Sn Cu Cu Cu Sn Cu Cu Cu Sn Cu Cu Cu Sn Cu Cu Cu Sn Cu Cu Cu Sn Cu Cu Cu Sn Cu Cu Cu Sn Cu Cu Cu Sn Cu Cu Cu Sn Cu Cu Cu Sn Cu Cu Cu Sn Cu Cu Cu Sn Cu Cu Cu Sn Cu Cu Cu Sn H Dy H H Dy H H Dy H H Dy H H Dy H H Dy H H Dy H H Dy H H Dy H H Dy H H Dy H H Dy H H Dy H H Dy H H Dy H H Dy H H Dy H H Dy H H Dy H H Dy H H Dy H H Dy H H Dy H H Dy H H Dy H H Dy H H Dy H H Dy H H Dy H H Dy H H Dy H H Dy H H Dy H H Dy H H Dy H H Dy H", "substrate_atoms": 96, "positions_from_the_learned_potential_A": [[-0.94, 0.0, 7.78], [-3.13, 1.41, 7.78], [-3.13, 4.05, 7.78], [-0.77, 2.73, 7.44], [-3.89, 2.73, 9.85], [-1.6, 1.42, 9.83], [-1.6, 4.04, 9.83], [-3.98, 0.0, 9.84], [-0.96, -0.0, 11.95], [-3.12, 1.39, 11.96], [-3.12, 4.07, 11.96], [-0.75, 2.73, 12.0], [-3.8, 2.73, 14.16], [-1.61, 1.4, 14.19], [-1.61, 4.06, 14.19], [-4.0, 0.04, 14.05], [-0.9, 0.05, 16.31], [-3.13, 1.39, 16.3], [-3.13, 4.08, 16.3], [-0.77, 2.73, 16.51], [-4.06, 2.73, 18.63], [-1.79, 1.32, 18.61], [-1.78, 4.14, 18.61], [-4.03, -0.12, 18.33], [-0.94, 5.46, 7.78], [-3.13, 6.87, 7.78], [-3.13, -1.41, 7.78], [-0.77, 8.19, 7.44], [-3.89, 8.19, 9.85], [-1.6, 6.88, 9.83], [-1.6, 9.5, 9.83], [-3.98, 5.46, 9.84], [-0.96, 5.46, 11.95], [-3.12, 6.85, 11.96], [-3.12, -1.39, 11.96], [-0.75, 8.19, 12.0], [-3.71, 8.19, 14.05], [-1.62, 6.73, 14.08], [-1.61, 9.64, 14.08], [-4.0, 5.42, 14.05], [-0.9, 5.41, 16.31], [-3.1, 6.76, 16.11], [-3.1, -1.31, 16.11], [-0.76, 8.19, 16.15], [-3.9, 8.19, 18.01], [-1.66, 6.92, 18.3], [-1.66, 9.46, 18.29], [-4.03, 5.58, 18.35], [-5.69, 5.46, 7.78], [-7.88, -4.05, 7.78], [-7.89, -1.41, 7.78], [-5.52, -2.73, 7.44], [-8.65, -2.73, 9.85], [-6.36, 6.88, 9.83], [-6.36, -1.42, 9.83], [-8.73, 5.46, 9.84], [-5.71, 5.46, 11.95], [-7.87, -4.07, 11.96], [-7.87, -1.39, 11.96], [-5.51, -2.73, 12.0], [-8.6, -2.73, 14.17], [-6.45, 6.72, 14.04], [-6.45, -1.26, 14.04], [-8.78, 5.46, 14.08], [-5.68, 5.45, 16.17], [-7.93, -4.1, 16.26], [-7.92, -1.35, 16.25], [-5.54, -2.73, 15.97], [-8.36, -2.72, 18.57], [-6.25, 6.94, 18.2], [-6.25, -1.47, 18.19], [-8.73, 5.48, 18.44], [-5.69, 0.0, 7.78], [-7.88, 1.41, 7.78], [-7.89, 4.05, 7.78], [-5.52, 2.73, 7.44], [-8.65, 2.73, 9.85], [-6.36, 1.42, 9.83], [-6.36, 4.04, 9.83], [-8.73, 0.0, 9.84], [-5.71, -0.0, 11.95], [-7.87, 1.39, 11.96], [-7.87, 4.07, 11.96], [-5.51, 2.73, 12.0], [-8.56, 2.73, 14.1], [-6.4, 1.38, 14.12], [-6.4, 4.09, 14.11], [-8.78, 0.0, 14.08], [-5.68, 0.02, 16.16], [-7.91, 1.36, 16.24], [-7.91, 4.1, 16.25], [-5.54, 2.73, 16.29], [-8.7, 2.73, 18.44], [-6.38, 1.29, 18.38], [-6.39, 4.17, 18.39], [-8.72, -0.01, 18.44], [-9.04, -0.91, 30.96], [-0.59, 2.72, 30.03], [-8.0, -2.73, 29.35], [-0.59, 2.72, 27.84], [-8.0, -2.74, 27.06], [-9.06, -0.92, 26.31], [-7.99, -2.74, 24.79], [-9.06, -0.93, 24.06], [-0.61, 2.72, 23.3], [-9.09, -0.97, 21.83], [-0.61, 2.71, 21.05], [-8.06, -2.74, 20.38], [-9.04, 2.73, 30.96], [-0.59, 6.36, 30.03], [-8.0, 0.9, 29.35], [-0.59, 6.36, 27.84], [-8.0, 0.9, 27.06], [-9.06, 2.72, 26.31], [-8.0, 0.9, 24.78], [-9.07, 2.72, 24.08], [-0.6, 6.36, 23.29], [-9.13, 2.72, 21.84], [-0.61, 6.38, 21.03], [-8.01, 0.9, 21.55], [-9.04, -4.55, 30.96], [-0.59, 10.0, 30.03], [-8.0, 4.54, 29.35], [-0.59, 10.0, 27.84], [-8.0, 4.54, 27.06], [-9.06, -4.56, 26.31], [-8.0, 4.54, 24.79], [-9.06, -4.56, 24.06], [-0.6, 9.99, 23.29], [-9.08, -4.51, 21.83], [-0.61, 9.97, 21.03], [-8.01, 4.53, 21.55], [-5.87, 0.91, 30.96], [-6.93, -0.92, 30.03], [-4.83, -0.92, 29.35], [-6.94, -0.92, 27.84], [-4.83, -0.92, 27.06], [-5.89, 0.9, 26.31], [-4.84, -0.93, 24.78], [-5.89, 0.91, 24.08], [-6.94, -0.9, 23.24], [-5.85, 0.98, 21.83], [-6.95, -0.89, 20.96], [-4.83, -0.92, 21.2], [-5.87, 4.55, 30.96], [-6.93, 2.72, 30.03], [-4.83, 2.72, 29.35], [-6.94, 2.72, 27.84], [-4.83, 2.72, 27.06], [-5.89, 4.54, 26.31], [-4.84, 2.72, 24.81], [-5.89, 4.52, 24.08], [-6.97, 2.72, 23.25], [-5.85, 4.45, 21.83], [-6.96, 2.71, 20.95], [-4.71, 2.72, 20.36], [-5.87, -2.73, 30.96], [-6.93, 6.36, 30.03], [-4.83, 6.36, 29.35], [-6.94, 6.36, 27.84], [-4.83, 6.36, 27.06], [-5.89, -2.74, 26.31], [-4.84, 6.37, 24.78], [-5.9, -2.74, 24.04], [-6.94, 6.34, 23.24], [-5.99, -2.74, 21.76], [-6.95, 6.32, 20.96], [-4.83, 6.36, 21.29], [-2.7, 2.73, 30.96], [-3.76, 0.9, 30.03], [-1.65, 0.9, 29.35], [-3.76, 0.9, 27.84], [-1.66, 0.9, 27.06], [-2.72, 2.72, 26.31], [-1.65, 0.88, 24.81], [-2.71, 2.71, 24.09], [-3.79, 0.87, 23.35], [-2.69, 2.72, 21.9], [-3.77, 0.92, 21.13], [-1.68, 0.94, 20.38], [-2.7, 6.37, 30.96], [-3.76, 4.54, 30.03], [-1.65, 4.54, 29.35], [-3.76, 4.54, 27.84], [-1.66, 4.54, 27.06], [-2.72, 6.36, 26.31], [-1.65, 4.55, 24.8], [-2.71, 6.37, 24.07], [-3.79, 4.56, 23.35], [-2.68, 6.35, 21.83], [-3.76, 4.51, 21.14], [-1.68, 4.49, 20.38], [-2.7, -0.91, 30.96], [-3.76, 8.18, 30.03], [-1.65, 8.18, 29.35], [-3.76, 8.18, 27.84], [-1.66, 8.18, 27.06], [-2.72, -0.92, 26.31], [-1.66, 8.18, 24.8], [-2.71, -0.93, 24.07], [-3.8, 8.18, 23.2], [-2.69, -0.92, 21.83], [-3.8, 8.17, 20.87], [-1.71, 8.17, 20.75]], "relaxed_positions_A": [[-0.94, 0.0, 7.78], [-3.13, 1.41, 7.78], [-3.13, 4.05, 7.78], [-0.77, 2.73, 7.44], [-3.89, 2.73, 9.85], [-1.6, 1.42, 9.83], [-1.6, 4.04, 9.83], [-3.98, 0.0, 9.84], [-0.96, -0.0, 11.95], [-3.12, 1.39, 11.96], [-3.12, 4.07, 11.96], [-0.75, 2.73, 12.0], [-3.81, 2.73, 14.16], [-1.61, 1.41, 14.2], [-1.62, 4.05, 14.19], [-4.0, 0.03, 14.06], [-0.91, 0.02, 16.34], [-3.12, 1.39, 16.32], [-3.11, 4.07, 16.32], [-0.76, 2.73, 16.55], [-4.07, 2.73, 18.7], [-1.78, 1.36, 18.69], [-1.79, 4.1, 18.7], [-4.04, -0.1, 18.37], [-0.94, 5.46, 7.78], [-3.13, 6.87, 7.78], [-3.13, -1.41, 7.78], [-0.77, 8.19, 7.44], [-3.89, 8.19, 9.85], [-1.6, 6.88, 9.83], [-1.6, 9.5, 9.83], [-3.98, 5.46, 9.84], [-0.96, 5.46, 11.95], [-3.12, 6.85, 11.96], [-3.12, -1.39, 11.96], [-0.75, 8.19, 12.0], [-3.71, 8.19, 14.08], [-1.61, 6.74, 14.1], [-1.62, 9.63, 14.1], [-4.0, 5.43, 14.06], [-0.91, 5.43, 16.35], [-3.11, 6.76, 16.16], [-3.11, -1.3, 16.16], [-0.77, 8.18, 16.2], [-3.96, 8.19, 18.08], [-1.72, 6.93, 18.37], [-1.69, 9.44, 18.36], [-4.05, 5.55, 18.36], [-5.69, 5.46, 7.78], [-7.88, -4.05, 7.78], [-7.89, -1.41, 7.78], [-5.52, -2.73, 7.44], [-8.65, -2.73, 9.85], [-6.36, 6.88, 9.83], [-6.36, -1.42, 9.83], [-8.73, 5.46, 9.84], [-5.71, 5.46, 11.95], [-7.87, -4.07, 11.96], [-7.87, -1.39, 11.96], [-5.51, -2.73, 12.0], [-8.62, -2.73, 14.17], [-6.46, 6.71, 14.06], [-6.47, -1.26, 14.06], [-8.79, 5.46, 14.1], [-5.68, 5.43, 16.18], [-7.93, -4.11, 16.26], [-7.92, -1.35, 16.26], [-5.56, -2.74, 15.98], [-8.36, -2.74, 18.63], [-6.27, 6.91, 18.2], [-6.26, -1.47, 18.2], [-8.73, 5.48, 18.45], [-5.69, 0.0, 7.78], [-7.88, 1.41, 7.78], [-7.89, 4.05, 7.78], [-5.52, 2.73, 7.44], [-8.65, 2.73, 9.85], [-6.36, 1.42, 9.83], [-6.36, 4.04, 9.83], [-8.73, 0.0, 9.84], [-5.71, -0.0, 11.95], [-7.87, 1.39, 11.96], [-7.87, 4.07, 11.96], [-5.51, 2.73, 12.0], [-8.58, 2.73, 14.12], [-6.41, 1.39, 14.13], [-6.42, 4.07, 14.13], [-8.79, -0.0, 14.1], [-5.67, 0.01, 16.18], [-7.9, 1.36, 16.27], [-7.91, 4.09, 16.27], [-5.52, 2.73, 16.32], [-8.73, 2.73, 18.51], [-6.4, 1.32, 18.42], [-6.4, 4.15, 18.41], [-8.73, -0.03, 18.45], [-9.02, -0.91, 30.93], [-0.57, 2.72, 30.0], [-7.98, -2.74, 29.32], [-0.58, 2.72, 27.81], [-7.98, -2.74, 27.03], [-9.04, -0.92, 26.28], [-7.98, -2.74, 24.79], [-9.06, -0.94, 24.07], [-0.59, 2.72, 23.3], [-9.05, -0.96, 21.82], [-0.59, 2.72, 21.11], [-8.05, -2.74, 20.43], [-9.02, 2.73, 30.93], [-0.57, 6.36, 30.0], [-7.98, 0.9, 29.32], [-0.58, 6.36, 27.81], [-7.98, 0.9, 27.03], [-9.04, 2.72, 26.28], [-7.98, 0.89, 24.77], [-9.05, 2.72, 24.11], [-0.58, 6.37, 23.28], [-9.07, 2.73, 21.84], [-0.58, 6.39, 21.05], [-7.98, 0.91, 21.44], [-9.02, -4.55, 30.93], [-0.57, 10.0, 30.0], [-7.98, 4.54, 29.32], [-0.58, 10.0, 27.81], [-7.98, 4.54, 27.03], [-9.04, -4.56, 26.28], [-7.98, 4.54, 24.77], [-9.06, -4.55, 24.07], [-0.58, 9.98, 23.28], [-9.05, -4.52, 21.82], [-0.58, 9.98, 21.04], [-7.98, 4.54, 21.42], [-5.85, 0.91, 30.93], [-6.92, -0.92, 30.0], [-4.81, -0.92, 29.32], [-6.92, -0.92, 27.81], [-4.81, -0.92, 27.03], [-5.87, 0.9, 26.28], [-4.82, -0.92, 24.77], [-5.87, 0.93, 24.08], [-6.93, -0.9, 23.23], [-5.84, 0.95, 21.82], [-6.93, -0.89, 20.96], [-4.81, -0.93, 21.24], [-5.85, 4.55, 30.93], [-6.92, 2.72, 30.0], [-4.81, 2.72, 29.32], [-6.92, 2.72, 27.81], [-4.81, 2.72, 27.03], [-5.87, 4.54, 26.28], [-4.81, 2.72, 24.82], [-5.87, 4.51, 24.08], [-6.96, 2.72, 23.25], [-5.84, 4.49, 21.82], [-6.92, 2.73, 20.98], [-4.7, 2.72, 20.43], [-5.85, -2.73, 30.93], [-6.92, 6.36, 30.0], [-4.81, 6.36, 29.32], [-6.92, 6.36, 27.81], [-4.81, 6.36, 27.03], [-5.87, -2.74, 26.28], [-4.82, 6.36, 24.77], [-5.89, -2.74, 24.05], [-6.93, 6.34, 23.23], [-5.95, -2.74, 21.76], [-6.92, 6.34, 20.96], [-4.8, 6.37, 21.22], [-2.68, 2.73, 30.93], [-3.75, 0.9, 30.0], [-1.64, 0.9, 29.32], [-3.75, 0.9, 27.81], [-1.64, 0.9, 27.03], [-2.7, 2.72, 26.28], [-1.64, 0.89, 24.81], [-2.69, 2.72, 24.1], [-3.76, 0.88, 23.36], [-2.66, 2.72, 21.9], [-3.74, 0.95, 21.17], [-1.66, 0.94, 20.43], [-2.68, 6.37, 30.93], [-3.75, 4.54, 30.0], [-1.64, 4.54, 29.32], [-3.75, 4.54, 27.81], [-1.64, 4.54, 27.03], [-2.7, 6.36, 26.28], [-1.64, 4.54, 24.81], [-2.68, 6.35, 24.09], [-3.77, 4.55, 23.35], [-2.67, 6.35, 21.83], [-3.73, 4.51, 21.17], [-1.66, 4.5, 20.42], [-2.68, -0.91, 30.93], [-3.75, 8.18, 30.0], [-1.64, 8.18, 29.32], [-3.75, 8.18, 27.81], [-1.64, 8.18, 27.03], [-2.7, -0.92, 26.28], [-1.64, 8.18, 24.78], [-2.68, -0.92, 24.09], [-3.77, 8.18, 23.21], [-2.67, -0.9, 21.83], [-3.75, 8.18, 20.89], [-1.68, 8.18, 21.14]], "largest_force_eV_per_A": 0.028}, "run_times": ["structure search with the learned potential PET-MAD and D3 (204 atoms): 309 s on 16 vCPUs (AMD EPYC).", "r²SCAN+rVV10 relaxation of a slab in our DFT code, 3 runs (96 to 204 atoms): 106 to 750 s each on 16 vCPUs (Intel Xeon).", "r²SCAN+rVV10 single point of a slab in our DFT code (204 atoms): 413 s on 60 vCPUs (Intel Xeon).", "r²SCAN+rVV10 single point of a slab in our DFT code, 2 runs (96 to 108 atoms): 72 to 427 s each on 16 vCPUs (Intel Xeon)."]}